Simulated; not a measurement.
{"formula": "LiAsF6", "space_group": "R-3", "property": "point defect", "of": {"defect": "interstitial F"}, "method": {"name": "r²SCAN supercell at one k-point, searched from several starting structures in PBEsol, corrected for its size, and set against HSE06's band edges", "program": "VASP 6.6.1, with our DFT code for the band edges and the permittivity, and pydefect 0.10.1 for the correction"}, "notes": ["Charges from +1 to −1 were calculated, in a supercell of 64 atoms whose images lie 9.9 Å apart. There, at one mean-value k-point, away from Γ, VASP relaxed nine defect structures with PBEsol, and then, with r²SCAN, the best at each charge that the defect held. A relaxation stops, often at its first step in the second functional, once it is predicted to gain under 4 meV more in the first or 8 meV in the second, and that gain is counted. One that runs out of steps may have up to 50 meV left. The size correction (after Kumagai and Oba) uses a static permittivity of 4.9 to 5.4 by axis.", "The remaining notes are on the crystal's structure and ground state.", "The gap of a halide in r²SCAN is typically 25 to 35% too narrow, by our tests."], "caution": "Some of these results are doubtful; see the notes after them.", "values": {"host_band_gap_eV": 8.38, "stable_charges": [1, 0, -1], "transition_levels": [{"charges": "+1/0", "above_valence_band_eV": 1.57, "below_conduction_band_eV": 6.81}, {"charges": "0/-1", "above_valence_band_eV": 4.83, "below_conduction_band_eV": 3.55}], "formation_energy_with_fermi_level_at_valence_band_top_eV": {"+1": 0.92, "0": 2.48, "-1": 7.31}, "formation_energy_with_fermi_level_in_mid_gap_eV": 2.48, "growth_for_these_energies": {"favours_the_defect": "most", "chemical_potentials_from_elements_at_0_K_eV": {"F": -1.09}, "in_equilibrium_with": ["F₂ gas at 1000 K and 1 bar"]}, "opposite_growth": {"chemical_potentials_from_elements_at_0_K_eV": {"F": -2.64}, "in_equilibrium_with": ["solid LiF from the Materials Project", "solid AsF₃ from the Materials Project"], "adds_to_formation_energy_eV": 1.55}, "unpaired_electrons": {"+1": 0, "0": 1, "-1": 0}, "capture_of_a_carrier": {"charge_before": -1, "captures": "hole", "zero_phonon_line_eV": 4.83, "relaxation_energy_eV": 2.52, "mean_phonon_energy_meV": 28, "huang_rhys_factor": 89.4, "classical_barrier_to_nonradiative_capture_eV": 0.53, "emission_peak_if_radiative_eV": 2.31, "emission_width_at_300_K_eV": 0.89}}, "structure": {"cell": {"a": 4.943, "c": 13.069}, "sites": [["Li", "3a", 0, 0, 0], ["As", "3b", 0, 0, 0.5], ["F", "18f", 0.0289, 0.4009, 0.2435]], "relaxed_in": "r²SCAN", "starting_structure": "a calculated one from the Materials Project"}, "ground_state": {"method": "r²SCAN", "program": "our DFT code", "energy_above_hull_meV_per_atom": 0, "magnetic_order": "none"}, "repeats": [{"of": "the study of a defect", "report": ["With r²SCAN, our DFT code recomputed the charge states that are stable or nearly so, on VASP's structures, with its own PAW files and elemental energies. The conditions of growth, the permittivity and HSE06's shift of the band edges weren't recomputed. Our DFT code's orbitals weren't examined, so VASP's runs decide which states count, and which of them move with a band edge. VASP's values are in brackets. Counting from the valence-band top, it has (+1/0) at 1.63 eV (1.57 eV); (0/−1) at 4.86 eV (4.83 eV). The defect's formation energy in mid-gap is 2.49 eV (2.48 eV), and its cost there from its element is 1.40 eV (1.39 eV), and its emission peaks at 2.31 eV (2.31 eV). The band is 0.90 eV wide (0.89 eV) at 300 K, but that keeps the phonons' energy from VASP's forces. The light is that of the transition that was picked from VASP's levels, and its relaxation is 2.55 eV (2.52 eV)."], "run_times": {"this_calculation": ["Our DFT code, r²SCAN single point, 5 runs (1 k-point): from 13 s (65 atoms, charged cell) to 62 s (65 atoms, spin-polarised) on 4 vCPUs (Intel Xeon), summing to 2.6 min.", "pydefect, finite-size charge corrections, 3 runs: 2 to 3 s each on 4 vCPUs (AMD EPYC), summing to 8 s.", "Our DFT code, r²SCAN single point with band energies (8 atoms, 6×6×6 k-mesh, bands at 26 k-points): 11 s on 4 vCPUs (Intel Xeon).", "Together these used 12 vCPU-minutes."]}}], "notes_on_the_results": {"notes": ["Aligned by the mean electrostatic potential, HSE06's valence-band top lies 1.18 eV below r²SCAN's, and its conduction-band bottom 0.56 eV above r²SCAN's, whose gap is 6.64 eV with the supercell's settings. Unless it is said below, a deep level stays put while those edges move, so its depth changes by that edge's shift.", "At a charge of −1, it has 1 As at 1.86 Å, 1 Li at 1.91 Å and 2 F at 2.15 to 2.18 Å, and one F atom has moved 1.1 Å away from it. At a charge of 0, with one unpaired electron and 79% of the atoms' spin on one F, it has 2 F at 2.05 Å. At a charge of +1, it has 2 F at 1.68 to 1.73 Å.", "From its element at 0 K, whatever else that would form, it costs 1.09 eV less.", "At a charge of −1 the defect can capture a hole from the valence-band top, which frees 4.83 eV. The atoms then move, by 8.4 amu^½ Å in mass-weighted distance, and give 2.52 eV to phonons, so the emission peaks at 2.31 eV. Of that relaxation, 0.60 eV is the correction for the cell's size, mostly for the ions' polarisation beyond it. The motion and its forces are only those within the cell. By the forces that set off that motion, the phonons' mean energy is 28 meV, and so the Huang–Rhys factor is 89. That makes the band 0.63 eV wide at half its height in the cold, and 0.89 eV at 300 K. The two states' parabolas cross 0.53 eV up, which is the classical barrier to capture without light. Any error in HSE06's gap passes into these energies. Stiff modes rule the phonons' mean energy, so the Huang–Rhys factor is a lower bound. The hole is taken from its band's edge, though by this method it first traps itself in this crystal, by 1.85 eV, which would lower the zero-phonon line by as much. In our tests in GaN, this method's emission peaks were 0.15 to 0.9 eV too low.", "F₂ is taken as no richer than at 1000 K and 1 bar, and all else is at 0 K. With the Fermi level less than 1.06 eV below the conduction-band bottom its energy is below zero, so it would form until it had pushed the Fermi level back.", "By this method, the last hole at a charge of +1 is bound hardly more deeply, if at all, than one that traps itself in the perfect crystal, which gains 1.85 eV with its self-interaction avoided. So it may belong or pass to the host, and that charge may not be stable. Each charge's spin was chosen at a k-point that splits degenerate levels, and in PBEsol unless another came close there, so a higher one may be the true one. Only its likeliest places were calculated, so a lower one may have been missed. Only the nearest neighbours are listed, so longer bonds may be left out. HSE06 often makes so wide a gap too narrow, by a few tenths of an eV or, in the widest, by over 2 eV, so levels may lie further from one edge or both than is given, and one just inside the true gap may be missed. The edges' error also passes into the formation energies of charged states, and of those with a shallow or localised carrier."], "on_the_method": {"known_error": "This sort of defect wasn't checked systematically, but donors' levels deeper than 0.1 eV were 0.4 eV from measured ones on average, and anion vacancies' 0.6 eV; formation energies were 0.5 eV off for Schottky and Frenkel pairs, nearly all in halides, and a like calculation of neutral oxygen vacancies was 0.8 eV off."}}, "run_times": {"this_property": ["Our DFT code, r²SCAN single point (8 atoms, 100 k-points): 5 s on 4 vCPUs (Intel Xeon).", "Our DFT code, HSE06 single point with band energies (8 atoms, 4×4×4 k-mesh, bands at 2 k-points): 12 s on 16 vCPUs (Intel Xeon).", "Our DFT code, r²SCAN single point with band energies (8 atoms, 6×6×6 k-mesh, bands at 4 k-points): 7 s on 4 vCPUs (Intel Xeon).", "Our DFT code, r²SCAN DFPT Γ-point phonons, permittivity and Born charges with their ground state (8 atoms, 100 k-points, further k-points of its own for the field's response): 9 s on 16 vCPUs (AMD EPYC).", "pydefect, finite-size charge corrections, 10 runs: 2 to 3 s each on 4 vCPUs, summing to 29 s.", "Its runs, timed or not, include those on the perfect crystal, and any on an element, but not those behind its hull of competing phases."]}}